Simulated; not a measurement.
{"formula": "Sr2Ir4ZnSb3", "space_group": "P-4m2", "property": "relaxed structure and formation energy", "method": {"name": "r²SCAN", "program": "our DFT code", "known_error": "On compounds other than oxides and halides in our tests, it missed measured formation enthalpies by 0.06 eV per atom and volumes by 1.6% on average. Its competing phases and elements may have used any of our builds. Put on one zero, their energies agreed within 0.13 meV per atom in nine of ten, but about one magnetic run in fifty ended in another state."}, "notes": ["A learned potential took the relaxation's first steps, and DFT finished it. No distortion of lower symmetry was looked for, except any that an order of spins or orbitals brings, so the crystal may be unstable against one.", "The values with spin–orbit coupling rest on a further run, with no atom moved. All the others leave it out. In our tests on six compounds, our DFT code and VASP differed by 0.01 eV per atom on average in the coupling's effect on the formation energy.", "The hull is built from a list of measured and predicted phases of these elements, in the same method. Most of those were relaxed by a learned potential and then loosely by DFT, which in a few left the potential's cell as it was.", "In our tests the cohesive energies of 22 transition metals missed by 0.4 eV per atom on average, and a compound carries its elements' errors in proportion.", "The states at the Fermi level are averaged over about 0.1 eV.", "A label such as Ir1 counts that element's sites, in the structure's order.", "Our list of phases has no other structure of this formula, so none was compared."], "values": {"formation_energy_eV_per_atom": -0.563, "energy_above_hull_meV_per_atom": 27, "cohesive_energy_eV_per_atom": 4.68, "band_gap_eV": 0.0, "states_at_fermi_level_per_eV_per_atom": 0.57, "unenhanced_sommerfeld_coefficient_mJ_per_K2_per_mol_of_atoms": 1.35, "density_g_per_cm3": 10.81, "volume_Å3_per_atom": 21.12, "magnetic_order": "none", "formation_energy_with_spin_orbit_eV_per_atom": -0.54, "band_gap_with_spin_orbit_eV": 0.0, "states_at_fermi_level_with_spin_orbit_per_eV_per_atom": 0.53, "dimensions_of_bonding": 3, "is_polar": false, "nearest_neighbours_Å": {"Ir–Sb": 2.59, "Ir–Zn": 2.6, "Sr–Ir": 3.36}, "neighbours": {"Sr": "8 Ir (4 at 3.36 and 4 at 3.57 Å), 6 Sb (4 at 3.38 and 2 at 3.44 Å) and 2 Zn at 3.44 Å", "Ir1 and Ir2": "4 Sb at 2.65 Å, 4 Ir at 3.11 Å and 4 Sr at 3.57 Å", "Ir3": "3 Sb (1 at 2.59 and 2 at 2.60 Å), 2 Zn at 2.60 Å and 4 Sr at 3.36 Å", "Zn": "4 Ir at 2.60 Å, 4 Sb at 3.11 Å and 4 Sr at 3.44 Å [distorted cuboctahedron]", "Sb1": "4 Ir at 2.60 Å, 4 Zn at 3.11 Å and 4 Sr at 3.44 Å [distorted cuboctahedron]", "Sb2": "5 Ir (1 at 2.59 and 4 at 2.65 Å) and 4 Sr at 3.38 Å"}, "lowest_mixture_of_other_formulas": [{"formula": "Ir3Zn", "space_group": "Imm2", "share_of_atoms": 0.4, "formation_energy_eV_per_atom": -0.122, "structure_is_from": "OQMD"}, {"formula": "Sr5Sb4", "space_group": "Cmce", "share_of_atoms": 0.36, "formation_energy_eV_per_atom": -1.251, "structure_is_by_analogy": true}, {"formula": "IrSb2", "space_group": "P2_1/c", "share_of_atoms": 0.21, "formation_energy_eV_per_atom": -0.434, "structure_is_from": "the Materials Project"}, {"formula": "Ir", "share_of_atoms": 0.03}], "energy_above_that_mixture_meV_per_atom": 27}, "structure": {"cell": {"a": 4.403, "c": 10.893}, "sites": [["Sr", "2g", 0, 0.5, 0.2575], ["Ir", "1a", 0, 0, 0], ["Ir", "1b", 0.5, 0.5, 0], ["Ir", "2g", 0, 0.5, 0.627], ["Zn", "1c", 0.5, 0.5, 0.5], ["Sb", "1d", 0, 0, 0.5], ["Sb", "2g", 0, 0.5, 0.8645]], "relaxed_in": "r²SCAN", "before_relaxation": {"source": "a calculated one from the Alexandria database", "space_group": "P-4m2", "cell": {"a": 4.435, "c": 11.003}, "sites": [["Sr", "2g", 0, 0.5, 0.2577], ["Ir", "1a", 0, 0, 0], ["Ir", "1b", 0.5, 0.5, 0], ["Ir", "2g", 0, 0.5, 0.6275], ["Zn", "1c", 0.5, 0.5, 0.5], ["Sb", "1d", 0, 0, 0.5], ["Sb", "2g", 0, 0.5, 0.8646]]}}, "notes_on_the_results": {"notes": ["The formation energy is relative to fcc Sr (ferromagnetic in r²SCAN, unlike the real metal; the moments lower that metal by about 8 meV per Sr atom), fcc Ir, hcp Zn and rhombohedral Sb.", "No lower state came from starting with parallel or opposed spins."]}, "run_times": {"relaxation_and_ground_state": ["The learned potential PET-MAD, first guess at the structure, which DFT may not use (10 atoms): 12 s on 4 vCPUs (Intel Xeon).", "Our DFT code, r²SCAN single point, 11 runs: from 14 s (10 atoms, 144 k-points, light settings) to 36 s (20 atoms, 72 k-points, spin-polarised, light settings) on 4 vCPUs (AMD EPYC), summing to 4.5 min.", "Our DFT code, r²SCAN single point (20 atoms, 72 k-points, spin-polarised, light settings): 18 s on 16 vCPUs (AMD EPYC).", "Our DFT code, r²SCAN relaxation (10 atoms, 196 k-points, 6 steps): 13 s on 16 vCPUs (AMD EPYC).", "Our DFT code, r²SCAN single point with band energies (10 atoms, 256 k-points, bands at 121 k-points): 15 s on 16 vCPUs (AMD EPYC).", "Our DFT code, r²SCAN single point with density of states (10 atoms, 147 k-points, 1,176-point k-mesh for the density of states): 13 s on 16 vCPUs (AMD EPYC).", "Our DFT code, r²SCAN+SOC single point with density of states (10 atoms, 147 k-points, 1,176-point k-mesh for the density of states): 48 s on 16 vCPUs (AMD EPYC).", "Together these used 47 vCPU-minutes."]}}